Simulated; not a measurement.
{"formula": "Zr8Co2Zn", "space_group": "C2/m", "property": "Bader charges", "method": {"name": "r²SCAN, with Bader's analysis of the density", "program": "our DFT code", "known_error": "In our tests on over 100 crystals, our DFT code's and VASP's mean charges of an element differed by 0.01 e in the median, and by about 0.3 e at most, in perchlorates, where our DFT code's match a calculation with all the electrons."}, "notes": ["Sites are numbered by element in the order of the structure's list, and are given only where an element's atoms differ by 0.05 e or more.", "A Bader charge is not an oxidation state: in a salt it's usually smaller, and in an alloy it also counts how the atoms share the space.", "Our own script averages the atoms' charges, and gives any maximum of the density on a bond between two like atoms of a non-metal or metalloid to those atoms.", "Electrons between the atoms, as in an electride, count as an atom's unless the density has a maximum there.", "The remaining notes are on the crystal's structure and ground state.", "r²SCAN puts the magnetic metals Cr, Fe and Co too low in energy beside many of their compounds, so one that has been made can seem unstable, most of all where that element is among its competing phases."], "values": {"mean_charges_e": {"Zr": 0.76, "Co": -2.2, "Zn": -1.71}, "charges_of_unlike_sites_e": {"Zr1": 0.31, "Zr2": 1.0, "Zr3": 0.87, "Zr4": 0.86}, "mean_basin_volumes_Å3": {"Zr": 18.9, "Co": 22.7, "Zn": 24.9}}, "structure": {"cell": {"a": 15.7, "b": 4.643, "c": 6.157, "beta": 99.89}, "sites": [["Zr", "4i", 0.0907, 0, 0.4458], ["Zr", "4i", 0.1734, 0, 0.9633], ["Zr", "4i", 0.3075, 0, 0.6702], ["Zr", "4i", 0.4605, 0, 0.2512], ["Co", "4i", 0.2928, 0, 0.2687], ["Zn", "2a", 0, 0, 0]], "relaxed_in": "r²SCAN", "starting_structure": "a calculated one from the Alexandria database"}, "ground_state": {"method": "r²SCAN", "program": "our DFT code", "energy_above_hull_meV_per_atom": 78, "magnetic_order": "none"}, "run_times": {"this_property": ["Our DFT code, r²SCAN single point with Bader charges (11 atoms, 392 k-points): 24 s on 16 vCPUs (AMD EPYC)."]}}